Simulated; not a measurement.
{"formula": "Tl2TiI4Br2", "space_group": "C2/m", "property": "effective masses", "method": {"name": "r²SCAN+rVV10 without spin–orbit coupling or phonons, as the bare bands' conductivity masses, averaged over each edge's carriers at 300 K", "program": "The DFT code and BoltzTraP2 26.3.1", "known_error": "In our tests against HSE06 with spin–orbit coupling, r²SCAN's mean masses were 8% off for the electrons of 12 semiconductors and 13% off for the holes of nine, which were mostly too light."}, "notes": ["A carrier's mass is the harmonic mean over directions.", "The distance to the next band is the least at one k-point, among the states within 0.1 eV of the edge.", "Spin–orbit coupling on its heavy atoms can change the masses markedly.", "Coordinates of k are in the reciprocal axes of the conventional cell."], "caution": "The crystal's structure or ground state is in some doubt; see the notes after the results.", "values": {"electron_mass_mₑ": 1.6, "electron_masses_by_direction_mₑ": {"along b": 1.0, "at 15° from c": 1.5, "at 15° from the normal to the bc plane": 5.6}, "electron_density_of_states_mass_mₑ": 1.9, "effective_density_of_conduction_states_at_300_K_per_cm3": 6.4e+19, "conduction_bottom_at": "Γ", "distance_to_the_next_conduction_band_eV": 0.13, "hole_mass_mₑ": 0.91, "hole_masses_by_direction_mₑ": {"along b": 0.51, "along c": 0.8, "normal to the bc plane": 11}, "hole_density_of_states_mass_mₑ": 1.9, "effective_density_of_valence_states_at_300_K_per_cm3": 6.7e+19, "valence_top_at": "near k = (0.26, 0, 0.01)", "distance_to_the_next_valence_band_eV": 0.14}, "structure": {"cell": {"a": 12.773, "b": 7.875, "c": 7.975, "beta": 129.32}, "sites": [["Tl", "4i", 0.2481, 0, 0.7711], ["Ti", "2a", 0, 0, 0], ["I", "8j", 0.0349, 0.2468, 0.2779], ["Br", "4i", 0.2456, 0, 0.1931]], "relaxed_in": "r²SCAN+rVV10", "starting_structure": "a calculated one from the Alexandria database"}, "ground_state": {"method": "r²SCAN+rVV10", "program": "dft", "energy_above_hull_meV_per_atom": 7, "magnetic_order": "none"}, "notes_on_the_results": {"notes": ["The valence band comes within 0.02 eV of its top at Γ too.", "The remaining notes are on the crystal's structure and ground state.", "At its size, the gap in r²SCAN+rVV10 is typically 20 to 40% too narrow, by our tests, and can be under half the real one."]}, "run_times": {"this_property": ["r²SCAN+rVV10 single point with band energies, 5 runs (9 atoms, 3×3×3 k-mesh): from 4 s (bands at 57 k-points) to 15 s (bands at 320 k-points) on 16 vCPUs, summing to 61 s.", "r²SCAN+rVV10 single point with band energies (9 atoms, 3×3×3 k-mesh, bands at 1 k-point): 12 s on 4 vCPUs (Intel Xeon).", "BoltzTraP2, band interpolation and Boltzmann transport (9 atoms, 7 bands, 566 irreducible k-points): 7 s on 4 vCPUs (Intel Xeon).", "Together these used 18 vCPU-minutes."]}}